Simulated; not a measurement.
{"material": "Hf0.5Zr0.5O2 with B on 6.25% of the cation sites and compensating vacancies on 1.56% of the O sites, stress-free", "series": ["Hf0.5Zr0.5O2 with 2 X on cation sites and 1 anion vacancy, in a cell of 32 formula units, stress-free: the element X changes", "Fluorite oxides with 2 B on cation sites and 1 anion vacancy, in a cell of 32 formula units, stress-free: the host changes", "Hf0.5Zr0.5O2 with 2n B on cation sites and n anion vacancies, in a cell of 32 formula units, stress-free: the number n changes"], "method": "Plane-wave PAW DFT in our DFT code, with static nuclei, in a neutral periodic cell of 32 formula units, Hf15Zr15B2O63. Structures were searched with the learned potential PET-MAD, which also proposed the steps, and relaxed on r²SCAN+rVV10's forces at the k-point (¼, ¼, ¼). Values in r²SCAN, PBEsol and LDA are each relaxed again in that functional, on its own lattice, and HSE06's are single points on the r²SCAN+rVV10 structures. Energies, gaps and charges are taken on four k-points that include Γ, after a search for lower electronic states, which also tries spin in the main method, and in the others if the gap is narrow. A gap is between the last filled and the first empty level there, a defect's included. The smooth cutoff is centred at 570 eV, or 510 eV in HSE06. The cell's edges are free and its angles held, but for the monoclinic phase's own. The polar phase's long axis is a, its polar and spacer layers alternate along b, and its polar axis is c. Space groups are those of the pure oxides. Each phase was tested for a plateau by relaxing its atoms further, towards 0.001 eV/Å, and then its cell if they moved, and any fall of over 0.5 meV per formula unit was kept. The cations are in one fixed quasi-random arrangement. Coordinations are Hoppe's effective ones, with their weighted bond lengths. PET-MAD tried each compensating vacancy or guest anion on each site in turn, separately in each stress-free phase. The search for the tetragonal phase leans against forms in which Hf and Zr lose their eighth bond, and of two searches for a sevenfold phase, one that keeps it whole is preferred to one that half collapses. Two cells' levels are lined up by the mean electrostatic potential at their O atoms. There is no vibrational, surface or interface energy.", "known_errors": ["The checks against measurements give mean differences, for r²SCAN+rVV10 unless another method is named. Our marks were set beforehand. A value's is in brackets, and changes between compositions or stresses have to be within 50% of their size, with 80% going the right way.", "The polar phase's lattice constants, against measured ones of HfO2 with Ce, Y or Zr and of ZrO2: 0.6% off on 16 values (mark 1%). This met our marks.", "The HSE06 gap, against a film of Hf0.5Zr0.5O2: 6% too high on 1 value (mark 10%). This met our marks.", "The tetragonal phase's energy over the monoclinic's at 0 K, against the heats of that change in hot HfO2 and ZrO2: 28% too high on 2 values (mark 30%); the change is 98% off. This missed our marks.", "Whether the dopants with which one lab found a high remanent polarisation (Y, La, Sr, Ba, Nd, Sm and Er) favour polar over monoclinic HfO2, at 6.25%, more than those with a low one (Al, Ga, In, Mg, Co and Ni): 42 of 42 pairs go the right way. This met our marks. The order within either group wasn't tested.", "Which way HfO2's phases move with more Y, Sr, Ba, Mg or Ce, against experiment: 5 of 6 go the right way. This met our marks. The wrong one is Mg's.", "Other dopants weren't checked, nor the effects of vacancies or strain.", "VASP's r²SCAN+rVV10 differs by 6% on 23 energies (of 36 meV per formula unit on average).", "In undoped crystals, on 33 energies (of 47 meV per formula unit on average), the differences from the RPA are 6% for r²SCAN+rVV10, 33% for r²SCAN, 13% for PBEsol, 35% for LDA and 50% for HSE06.", "A doped cell's stress-free phases are searched twice, the second time harder. So a lower form may remain.", "Another quasi-random arrangement of the dopants changed 84 energies between phases by 24% on average, and 28 meV per formula unit at most."], "doubts": ["Some of these results are doubtful; see the notes after them."], "energy_over_the_polar_phase_meV_per_formula_unit": {"monoclinic (P2₁/c)": {"r²SCAN+rVV10": -41.8, "r²SCAN": -57.2, "PBEsol": -56.2, "LDA": -44.6, "HSE06": -69.4, "methods_agree_on_the_sign": "yes"}, "antipolar orthorhombic (Pbca)": {"r²SCAN+rVV10": -6.6, "r²SCAN": -2.9, "PBEsol": -2.6, "LDA": -3.9, "HSE06": -0.1, "methods_agree_on_the_sign": "too close to tell"}, "tetragonal (P4₂/nmc)": {"r²SCAN+rVV10": -10.1, "r²SCAN": -6.3, "PBEsol": -7.7, "LDA": -14.9, "HSE06": -8.7, "methods_agree_on_the_sign": "yes"}}, "lowest_of_these": {"r²SCAN+rVV10": "monoclinic", "r²SCAN": "monoclinic", "PBEsol": "monoclinic", "LDA": "monoclinic", "HSE06": "monoclinic"}, "r²SCAN+rVV10_over_the_polar_phase_in_two_other_quasi_random_arrangements_searched_once_meV_per_formula_unit": [{"monoclinic": -52.8, "antipolar": -17.3, "tetragonal": 22.2}, {"monoclinic": -34.3, "antipolar": -15.2, "tetragonal": -10.8}], "changes": {"from": "Hf0.5Zr0.5O2, stress-free", "the monoclinic (P2₁/c) phase's energy over the polar phase's, in meV per formula unit": {"r²SCAN+rVV10": -2.9, "r²SCAN": -1.5, "PBEsol": 0.2, "LDA": -0.4, "HSE06": -3.8, "methods_agree_on_the_sign": "too close to tell"}, "the antipolar orthorhombic (Pbca) phase's energy over the polar phase's, in meV per formula unit": {"r²SCAN+rVV10": 10.2, "r²SCAN": 10.1, "PBEsol": 11.4, "LDA": 12.0, "HSE06": 10.4, "methods_agree_on_the_sign": "yes"}, "the tetragonal (P4₂/nmc) phase's energy over the polar phase's, in meV per formula unit": {"r²SCAN+rVV10": -64.0, "r²SCAN": -62.7, "PBEsol": -58.2, "LDA": -54.1, "HSE06": -62.9, "methods_agree_on_the_sign": "yes"}, "the polar phase's gap, in eV": {"r²SCAN+rVV10": -0.34, "r²SCAN": -0.33, "PBEsol": -0.3, "LDA": -0.34, "HSE06": -0.36, "methods_agree_on_the_sign": "yes"}, "the polar phase's last filled and first empty levels, in eV": {"HSE06": [0.07, -0.29]}}, "phases": {"polar orthorhombic (Pca2₁)": {"search": "PET-MAD relaxed 91 starts, of which 83 kept this phase, and r²SCAN+rVV10 refined 13.", "r²SCAN+rVV10": {"a_b_c_A": [5.241, 5.057, 5.054], "volume_per_cation_site_A3": 33.49, "by_element": {"B": {"coordination": 3.0, "bond_A": 1.382, "bader_charge_e": 2.42}, "Hf": {"coordination": 6.6, "bond_A": 2.126, "bader_charge_e": 2.73}, "Zr": {"coordination": 6.5, "bond_A": 2.136, "bader_charge_e": 2.68}, "O": {"coordination": 3.1, "bond_A": 2.057, "bader_charge_e": -1.37}}, "mean_anion_shifts_from_fluorite_A": {"tetragonal_along_a": 0.344, "polar_along_c": 0.251, "antipolar_along_c": 0.253}, "rms_shift_from_the_pure_phase_A": 0.25}, "r²SCAN": {"a_b_c_A": [5.259, 5.069, 5.068]}, "PBEsol": {"a_b_c_A": [5.233, 5.053, 5.049]}, "LDA": {"a_b_c_A": [5.185, 5.013, 5.009]}, "gap_eV": {"r²SCAN+rVV10": 4.24, "r²SCAN": 4.25, "PBEsol": 3.73, "LDA": 3.71, "HSE06": 5.36}, "lowest_sites_found": [{"what": "anion vacancy", "bonded_sites": ["B", "Hf", "Zr", "Zr"], "nearest_dopant_A": 2.1}]}, "monoclinic (P2₁/c)": {"search": "PET-MAD relaxed 91 starts, of which 90 kept this phase, and r²SCAN+rVV10 refined 16.", "r²SCAN+rVV10": {"a_b_c_A": [5.313, 5.117, 5.163], "angles_deg": [90.0, 90.0, 99.1], "volume_per_cation_site_A3": 34.64, "by_element": {"B": {"coordination": 3.0, "bond_A": 1.385, "bader_charge_e": 2.42}, "Hf": {"coordination": 6.6, "bond_A": 2.121, "bader_charge_e": 2.72}, "Zr": {"coordination": 6.6, "bond_A": 2.134, "bader_charge_e": 2.68}, "O": {"coordination": 3.1, "bond_A": 2.053, "bader_charge_e": -1.36}}}, "r²SCAN": {"a_b_c_A": [5.33, 5.132, 5.171], "angles_deg": [90.0, 90.0, 99.2]}, "PBEsol": {"a_b_c_A": [5.305, 5.112, 5.163], "angles_deg": [90.0, 90.0, 99.4]}, "LDA": {"a_b_c_A": [5.258, 5.069, 5.126], "angles_deg": [90.0, 90.0, 99.4]}, "gap_eV": {"r²SCAN+rVV10": 4.27, "r²SCAN": 4.31, "PBEsol": 3.78, "LDA": 3.74, "HSE06": 5.4}, "last_filled_and_first_empty_levels'_shifts_from_the_polar_phase_eV": {"HSE06": [0.05, 0.09]}, "lowest_sites_found": [{"what": "anion vacancy", "bonded_sites": ["B", "Hf", "Zr"], "nearest_dopant_A": 2.0}]}, "antipolar orthorhombic (Pbca)": {"search": "PET-MAD relaxed 91 starts, of which 90 kept this phase, and r²SCAN+rVV10 refined 18.", "r²SCAN+rVV10": {"a_b_c_A": [5.223, 5.045, 5.047], "volume_per_cation_site_A3": 33.24, "by_element": {"B": {"coordination": 3.0, "bond_A": 1.388, "bader_charge_e": 2.42}, "Hf": {"coordination": 6.6, "bond_A": 2.123, "bader_charge_e": 2.73}, "Zr": {"coordination": 6.7, "bond_A": 2.144, "bader_charge_e": 2.69}, "O": {"coordination": 3.1, "bond_A": 2.058, "bader_charge_e": -1.37}}}, "r²SCAN": {"a_b_c_A": [5.233, 5.06, 5.062]}, "PBEsol": {"a_b_c_A": [5.217, 5.041, 5.041]}, "LDA": {"a_b_c_A": [5.176, 5.0, 4.998]}, "gap_eV": {"r²SCAN+rVV10": 4.13, "r²SCAN": 4.16, "PBEsol": 3.61, "LDA": 3.59, "HSE06": 5.27}, "last_filled_and_first_empty_levels'_shifts_from_the_polar_phase_eV": {"HSE06": [0.05, -0.04]}, "lowest_sites_found": [{"what": "anion vacancy", "bonded_sites": ["B", "Hf", "Hf", "Hf"], "nearest_dopant_A": 2.2}]}, "tetragonal (P4₂/nmc)": {"search": "PET-MAD relaxed 91 starts, of which 88 kept this phase, and r²SCAN+rVV10 refined 10.", "r²SCAN+rVV10": {"a_b_c_A": [5.158, 5.076, 5.077], "volume_per_cation_site_A3": 33.24, "by_element": {"B": {"coordination": 3.0, "bond_A": 1.395, "bader_charge_e": 2.43}, "Hf": {"coordination": 6.7, "bond_A": 2.133, "bader_charge_e": 2.73}, "Zr": {"coordination": 6.5, "bond_A": 2.135, "bader_charge_e": 2.7}, "O": {"coordination": 3.1, "bond_A": 2.062, "bader_charge_e": -1.37}}, "rms_shift_from_the_pure_phase_A": 0.41, "share_of_Hf_and_Zr_with_eight_bonds_of_those_that_vacancies_allow": 0.27}, "r²SCAN": {"a_b_c_A": [5.172, 5.09, 5.09]}, "PBEsol": {"a_b_c_A": [5.148, 5.072, 5.073]}, "LDA": {"a_b_c_A": [5.101, 5.026, 5.029]}, "gap_eV": {"r²SCAN+rVV10": 4.38, "r²SCAN": 4.36, "PBEsol": 3.88, "LDA": 4.03, "HSE06": 5.58}, "last_filled_and_first_empty_levels'_shifts_from_the_polar_phase_eV": {"HSE06": [0.03, 0.25]}, "lowest_sites_found": [{"what": "anion vacancy", "bonded_sites": ["B", "Hf", "Zr", "Zr"], "nearest_dopant_A": 2.1}]}, "non-polar orthorhombic (Pbcn)": {"search": "PET-MAD relaxed 155 starts, of which 17 kept this phase, and r²SCAN+rVV10 refined 2.", "not_found": "In r²SCAN+rVV10 it relaxed to a structure nearer to the tetragonal phase. It ended 0.42 Å rms from the pure tetragonal phase, with 9 atoms over 0.7 Å from its sites, and 18% of the way to the antipolar phase. That end lies at -9.9 meV per formula unit from the polar phase."}}, "r²SCAN+rVV10_structure_of_the_polar_phase": {"cell_A": [[10.483, 0.0, 0.0], [0.0, 10.113, 0.0], [0.0, 0.0, 10.108]], "fractional_positions": {"B": "0.0569 0.8938 0.0009; 0.1987 0.4022 0.2604", "Hf": "0.0162 0.0192 0.4998; 0.9850 0.2418 0.7487; 0.0130 0.5143 0.4951; 0.9840 0.7630 0.2763; 0.2664 0.2475 0.5006; 0.2643 0.7404 0.4895; 0.4819 0.2559 0.2523; 0.4847 0.2523 0.7509; 0.5213 0.5159 0.9976; 0.5114 0.5179 0.4940; 0.4835 0.7463 0.2539; 0.7344 0.0181 0.7507; 0.7666 0.2442 0.9945; 0.7645 0.2505 0.4997; 0.7737 0.7570 0.0077", "Zr": "0.9774 0.2373 0.2410; 0.0095 0.5049 0.0032; 0.9877 0.7483 0.7499; 0.2331 0.0202 0.2425; 0.2324 0.0172 0.7500; 0.2574 0.2445 0.9946; 0.2338 0.5118 0.7514; 0.2863 0.7477 0.9981; 0.5146 0.0201 0.0009; 0.5129 0.0172 0.4994; 0.4837 0.7466 0.7423; 0.7299 0.0206 0.2449; 0.7412 0.5145 0.2532; 0.7354 0.5152 0.7507; 0.7580 0.7534 0.5053", "O": "0.1328 0.1540 0.1293; 0.1131 0.1481 0.3736; 0.1355 0.1438 0.6176; 0.1297 0.1683 0.8607; 0.0877 0.4216 0.1862; 0.1834 0.4048 0.3978; 0.0732 0.4070 0.6605; 0.1804 0.4208 0.9312; 0.1103 0.6497 0.3782; 0.1337 0.6488 0.6306; 0.1177 0.6549 0.8995; 0.0745 0.8816 0.1368; 0.1615 0.9013 0.3994; 0.0672 0.9145 0.6736; 0.1697 0.9148 0.9312; 0.3824 0.1223 0.1261; 0.3596 0.1145 0.3747; 0.3836 0.1171 0.6263; 0.3670 0.1101 0.8765; 0.3036 0.3533 0.1977; 0.4334 0.3442 0.4354; 0.3162 0.3480 0.6771; 0.4296 0.3495 0.9309; 0.4008 0.6288 0.1133; 0.3745 0.6182 0.3760; 0.3797 0.6109 0.6212; 0.3712 0.6104 0.8693; 0.3199 0.8518 0.1717; 0.4224 0.8559 0.4234; 0.3144 0.8488 0.6702; 0.4266 0.8543 0.9168; 0.6269 0.1600 0.1228; 0.6126 0.1549 0.3732; 0.6341 0.1543 0.6255; 0.6119 0.1501 0.8741; 0.5667 0.4191 0.1797; 0.6793 0.4159 0.4238; 0.5653 0.4180 0.6786; 0.6819 0.4143 0.9238; 0.6528 0.6461 0.1245; 0.6180 0.6549 0.3751; 0.6306 0.6481 0.6245; 0.6166 0.6567 0.8765; 0.5662 0.9162 0.1763; 0.6785 0.9204 0.4309; 0.5680 0.9158 0.6763; 0.6874 0.9202 0.9338; 0.8676 0.1207 0.1266; 0.8659 0.1148 0.3741; 0.8830 0.1119 0.6199; 0.8550 0.1291 0.8610; 0.8380 0.3710 0.1526; 0.9256 0.3546 0.4140; 0.8197 0.3525 0.6682; 0.9310 0.3536 0.9132; 0.9193 0.6339 0.1310; 0.8631 0.6204 0.3790; 0.8866 0.6133 0.6257; 0.8666 0.6195 0.8813; 0.8175 0.8506 0.1895; 0.9215 0.8552 0.4412; 0.8167 0.8447 0.6921; 0.9480 0.8581 0.9378"}}, "notes_on_the_results": {"doubts": ["The cell that is listed as tetragonal is so only on average. It has distorted with the cell's own period, and only 27% of the Hf and Zr that could have eight bonds keep them. An undistorted tetragonal phase would lie higher."]}, "run_times": ["one phase's search with PET-MAD, and its r²SCAN+rVV10 relaxations in our DFT code, 20 runs (95 atoms): 265 to 4,255 s each on 8 vCPUs (AMD EPYC, Intel Xeon).", "tighter r²SCAN+rVV10 relaxations of the phases in our DFT code, 12 runs (95 atoms): 53 to 588 s each on 8 vCPUs (AMD EPYC, Intel Xeon).", "r²SCAN+rVV10 single points in our DFT code, with a search for lower electronic states and Bader charges (95 atoms): 1,561 s on 16 vCPUs (AMD EPYC).", "the phases, bands and saddle relaxed again in r²SCAN, in our DFT code, with steps from PET-MAD (95 atoms): 1,588 s on 8 vCPUs (AMD EPYC).", "tighter r²SCAN relaxations of the phases in our DFT code (95 atoms): 238 s on 8 vCPUs (AMD EPYC).", "r²SCAN single points in our DFT code, with a search for lower electronic states (95 atoms): 454 s on 16 vCPUs (Intel Xeon).", "the phases, bands and saddle relaxed again in PBEsol, in our DFT code, with steps from PET-MAD (95 atoms): 6,381 s on 8 vCPUs (Intel Xeon).", "tighter PBEsol relaxations of the phases in our DFT code (95 atoms): 234 s on 8 vCPUs (AMD EPYC).", "PBEsol single points in our DFT code, with a search for lower electronic states (95 atoms): 72 s on 16 vCPUs (AMD EPYC).", "the phases, bands and saddle relaxed again in LDA, in our DFT code, with steps from PET-MAD (95 atoms): 2,377 s on 8 vCPUs (Intel Xeon).", "tighter LDA relaxations of the phases in our DFT code (95 atoms): 248 s on 8 vCPUs (AMD EPYC).", "LDA single points in our DFT code, with a search for lower electronic states (95 atoms): 396 s on 16 vCPUs (Intel Xeon).", "HSE06 single points in our DFT code, with a search for lower electronic states (95 atoms): 2,266 s on 16 vCPUs (Intel Xeon).", "r²SCAN+rVV10 single points in our DFT code, with a search for lower electronic states, 2 runs (95 atoms): 152 to 587 s each on 16 vCPUs (Intel Xeon)."]}